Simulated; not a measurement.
{"formula": "C14H6K2O18Tb2", "space_group": "P-1", "property": "point defect", "of": {"defect": "N on O's site", "site": ["O", "2i", 0.4797, 0.9259, 0.2138]}, "method": {"name": "DD-RSH-CAM supercell at one k-point, with the atoms held where r²SCAN+rVV10 left them after a search in PBEsol, and corrected for its size", "program": "VASP 6.6.1, with our DFT code for the band gap and the permittivities, and pydefect 0.10.1 for the correction", "known_error": "Four deep acceptors' levels were 0.4 to 1.2 eV deeper than measured."}, "notes": ["A real Tb ion may take a hole itself, and turn tetravalent, so a state or level that has holes on other atoms may not be real.", "Only the nearest neighbours are listed, so longer bonds may be left out.", "In our tests on nine oxides of Zn, Cd or main-group metals, DD-RSH-CAM's gap was always wider than the measured one, by 0.7 eV on average. So this gap may be too wide, and levels may lie nearer one edge or both than is given.", "The remaining notes are on the crystal's structure and ground state.", "Tb is calculated as trivalent, with its 4f electrons held in the core, so their moment and levels are left out. Its PAW file is pslibrary's, regenerated with an added f projector that was set by agreement with VASP.", "Tb's filled 4f level can really lie above the anions' bands, and narrow the gap greatly.", "The gap in r²SCAN+rVV10 is usually too narrow, unless a real 4f level lies inside it."], "caution": "Some of these results are doubtful; see the notes after them.", "structure": {"cell": {"a": 6.619, "b": 7.488, "c": 10.797, "alpha": 100.44, "beta": 103.08, "gamma": 106.99}, "sites": [["K", "2i", 0.1317, 0.3765, 0.3966], ["Tb", "2i", 0.1313, 0.8463, 0.2467], ["H", "2i", 0.1344, 0.1754, 0.1102], ["H", "2i", 0.363, 0.2307, 0.2249], ["H", "2i", 0.4399, 0.7848, 0.9357], ["C", "2i", 0.0315, 0.4375, 0.045], ["C", "2i", 0.2964, 0.4799, 0.7259], ["C", "2i", 0.3682, 0.1316, 0.8067], ["C", "2i", 0.4004, 0.4858, 0.8671], ["C", "2i", 0.4346, 0.3246, 0.9042], ["C", "2i", 0.466, 0.6594, 0.964], ["C", "2i", 0.484, 0.0995, 0.5085], ["O", "2i", 0.0078, 0.2667, 0.9883], ["O", "2i", 0.1009, 0.5146, 0.1662], ["O", "2i", 0.1116, 0.3472, 0.6625], ["O", "2i", 0.1649, 0.0363, 0.7561], ["O", "2i", 0.2089, 0.1383, 0.1853], ["O", "2i", 0.3065, 0.1017, 0.4378], ["O", "2i", 0.3635, 0.759, 0.4089], ["O", "2i", 0.392, 0.6088, 0.6789], ["O", "2i", 0.4797, 0.9259, 0.2138]], "relaxed_in": "r²SCAN+rVV10", "starting_structure": "a measured one from the Crystallography Open Database"}, "values": {"host_band_gap_eV": 6.61, "stable_charges": null, "transition_levels": [{"charges": "+1/0", "above_valence_band_eV": 4.27, "below_conduction_band_eV": 2.34}, {"charges": "0/-1", "above_valence_band_eV": null, "below_conduction_band_eV": null}]}, "ground_state": {"method": "r²SCAN+rVV10", "program": "our DFT code", "energy_above_hull_meV_per_atom": 98, "magnetic_order_without_4f_moments": "none"}, "notes_on_the_results": {"notes": ["Charges from +1 to −1 were calculated, in a supercell of 126 atoms whose images lie 11.3 Å apart. There, at one mean-value k-point, away from Γ, VASP relaxed twelve defect structures with PBEsol, and then, with r²SCAN+rVV10, the best at each charge that the defect held. A relaxation stops, often at its first step in the second functional, once it is predicted to gain under 4 meV more in the first or 8 meV in the second, and that gain is counted. One that runs out of steps may have up to 50 meV left. The size correction (after Kumagai and Oba) uses a static permittivity of 4.5 to 9.1 by axis. Of three sites it is on the one that is lowest at a charge of −1, by 0.06 and 0.33 eV in PBEsol. Its other charges were started only there, and on another site its levels may differ. Of the nine sites that O has, only three were calculated.", "VASP then ran DD-RSH-CAM on three of the defect's structures and on the perfect cell, with the atoms held. Those are the states that were stable in r²SCAN or might become so, and the hybrid hasn't tested any other charge. The valence-band top is the perfect cell's highest level, moved by r²SCAN's step from its k-point to the true top, and the gap of 6.6 eV is DD-RSH-CAM's by our DFT code. The 4f electrons of Tb are held in the core, so any band edge, level or trapping that they would bring is left out. DD-RSH-CAM's share of exact exchange falls from 100% at short range to 37% at long range, which is the inverse of the crystal's electronic permittivity, and is half way between at 0.3 Å.", "The study in r²SCAN has these doubts. At a charge of −1, but for the move of the conduction-band bottom to HSE06's, electrons are bound hardly more deeply than in the perfect crystal, if at all, and may lie on the host. So that charge isn't counted. Whether a charge more negative than +1 is stable isn't known, since that turns on an energy that this method can't give. The hybrid ran only on its structures, so a level beside a charge of −1 isn't settled here either.", "As the Fermi level rises through the gap, the defect's charge seems to go from +1 to 0, then −1. (+1/0) lies 4.27 eV above the valence-band top and 2.34 eV below the conduction-band bottom. (0/−1) isn't settled, and came out 4.68 eV above the valence-band top and 1.93 eV below the conduction-band bottom.", "Counting from the valence-band top, the study from r²SCAN+rVV10's energies, in HSE06's gap of 4.5 eV, has (+1/−1) at 3.10 eV. That puts (+1/−1) 1.43 eV below HSE06's conduction-band bottom. Not all of that study's levels are settled.", "At a charge of −1, it has 1 C at 1.26 Å, where O had 1 C at 1.25 Å. At a charge of 0, with one unpaired electron and 74% of the atoms' spin on one N, it has 1 C at 1.28 Å, where O had 1 C at 1.25 Å. At a charge of +1, it has 2 C at 1.21 to 1.40 Å, where O had 1 C at 1.25 Å, and lies 1.1 Å off the site, and one O atom has moved 1.6 Å off its site.", "At a charge of +1, DD-RSH-CAM leaves a force of 1.5 eV/Å, net of any in the perfect cell, on an atom, so that state might gain up to some tenths of an eV by relaxing."]}, "run_times": {"this_property": ["Our DFT code, r²SCAN DFPT permittivity and Born charges with their ground state (42 atoms, 24 k-points, 128-point k-mesh for the field's response in a reduced basis): 9.7 min on 16 vCPUs (Intel Xeon).", "Our DFT code, RPA@r²SCAN dielectric matrix at one q-point with its ground state (42 atoms, 2 k-points, 2,005 empty bands, 150 eV screening cutoff): 1.8 min on 16 vCPUs (Intel Xeon).", "Our DFT code, DD-RSH-CAM single point (42 atoms, 18 k-points): 6.4 min on 16 vCPUs (Intel Xeon).", "Our DFT code, DD-RSH-CAM's screened stand-in single point with band energies (42 atoms, 18 k-points, bands at 3 k-points): 8.5 min on 16 vCPUs (Intel Xeon).", "Our DFT code, r²SCAN single point, 2 runs (42 atoms): 6 s (24 k-points) and 17 s (96 k-points) on 16 vCPUs (Intel Xeon).", "Our DFT code, r²SCAN single point with band energies, 3 runs (42 atoms): from 13 s (60 k-points, bands at 4 k-points) to 24 s (24 k-points, bands at 91 k-points) on 16 vCPUs (Intel Xeon), summing to 52 s.", "Our DFT code, HSE06 single point with band energies (42 atoms, 18 k-points, bands at 3 k-points): 8.4 min on 16 vCPUs (Intel Xeon).", "Our DFT code, r²SCAN DFPT Γ-point phonons, permittivity and Born charges with their ground state (42 atoms, 24 k-points, 128-point k-mesh for the field's response in a reduced basis): 55 min on 16 vCPUs (Intel Xeon).", "pydefect, finite-size charge corrections, 14 runs: 2 to 4 s each on 4 vCPUs (AMD EPYC), summing to 40 s.", "Its runs, timed or not, include those on the perfect crystal, and the semilocal search for the defect's structures."]}}